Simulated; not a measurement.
{"title": "Hf dissolved in ZrN", "series": ["Guests in ZrN, on the Zr site", "Hf in conducting nitrides, on a metal's site"], "method": "Plane-wave PAW DFT in our DFT code, in a neutral periodic cell of the ideal crystal, of fixed size, at 0 K, with no zero-point energy or spin–orbit coupling. The learned potential PET-OMat-S 1.0 proposed starting structures, and gives none of the values. r²SCAN relaxed them with quicker settings: a 2×2×2 k-mesh, a smearing of 0.2 eV, coarser grids, larger cores for a host's late metals, and plane waves that fade out around 390 eV. r²SCAN's energies are single points at those structures, on a 6×6×6 mesh (interpolated from a coarser one) with that cutoff at 510 eV and a search for lower electronic and magnetic states, and are extrapolated from a smearing of 0.1 eV to none. PBEsol, RPBE and optB86b-vdW gave single points on the coarse mesh, with spin only where r²SCAN has moments and with those structures stretched to each one's own lattice, and take r²SCAN's correction for the mesh.", "definitions": "A solution energy is that of putting one guest atom in the crystal, and is positive where that costs energy. The guest comes from hexagonal close-packed Hf. A removed host atom goes to a reservoir at either of two limits. Each is where the host meets that pure element (hexagonal close-packed Zr; N₂ gas) or, if that comes first, where the other element's vacancies cost nothing. Each method has its own limits, which are named as in r²SCAN. These are outer bounds, which ignore antisites, the host's other compounds and any that the guest would form. A relaxation volume is by how much the defect would swell a free crystal, from the cell's pressure. The strain energy is roughly what that swelling would take off the solution energy, and hasn't been taken off. A route's highest saddle includes the making of any vacancy, and so is its activation energy in equilibrium, along its easiest direction. Routes and sites that aren't listed aren't compared, and may be lower.", "known_errors": "These solution energies haven't been checked against measurements. In compounds, activation energies were on average 51% off the measured ones, and 9 of 10 were too high. That misses our mark for the values. In tests, a final mesh 1.6 times as dense moved 9 solution energies by 0.03 eV on average (0.9% of their size, and 0.06 eV at most). Cells of twice the size moved 15 solution energies by 0.05 eV on average (1.4% of their size, and 0.19 eV at most). VASP in our DFT code's place moved 9 solution energies by 0.01 eV on average (0.3% of their size, and 0.03 eV at most).", "host": {"name": "ZrN", "structure": "rock salt", "space_group": "Fm-3m (225)", "r²SCAN lattice constants, Å": [4.586, 4.586, 4.586], "r²SCAN bulk modulus, GPa": 262, "supercell": "128 sites, at least 12.97 Å from their images", "formation energy, eV per atom": {"r²SCAN": -1.94, "PBEsol": -1.94, "RPBE": -1.54, "optB86b-vdW": -1.95}, "r²SCAN mean Bader charges, e": {"Zr": 1.98, "N": -1.98}, "r²SCAN chemical potentials, in eV from the pure elements'": {"Zr-rich (where N vacancies cost nothing)": {"Zr": -0.4, "N": -3.48}, "N-rich (where Zr vacancies cost nothing)": {"Zr": -2.62, "N": -1.26}}}, "sites": {"on the Zr site": {"solution energy, eV": {"against pure Zr": {"r²SCAN": 0.08, "PBEsol": 0.09, "RPBE": 0.12, "optB86b-vdW": 0.1}, "Zr-rich (where N vacancies cost nothing)": {"r²SCAN": -0.32, "PBEsol": -0.38, "RPBE": -0.33, "optB86b-vdW": -0.29}, "N-rich (where Zr vacancies cost nothing)": {"r²SCAN": -2.54, "PBEsol": -3.36, "RPBE": -2.3, "optB86b-vdW": -3.11}}, "agreement": "r²SCAN, PBEsol, RPBE and optB86b-vdW put its value against pure Zr from 0.08 to 0.12 eV, a spread of 50% of r²SCAN's value.", "in r²SCAN": {"guest's nearest atoms' distances, Å": {"N": [2.26, 2.26, 2.26, 2.26, 2.26, 2.26]}, "guest's Bader charge, e": 2.13, "guest's Bader volume, Å³": 11.0, "guest's moment, μB": 0.0, "relaxation volume, Å³": -0.9, "those distances in the perfect crystal, Å": {"N": [2.29, 2.29, 2.29, 2.29, 2.29, 2.29]}, "guest's distance from the site, Å": 0.0, "largest move of a host atom, Å": 0.04, "strain energy of the fixed cell, eV": 0.0, "atoms around the guest (x y z from it, Å)": "N 0.00 0.00 2.26; N -2.26 0.00 0.00; N 0.00 0.00 -2.26; N 0.00 -2.26 0.00; N 2.26 0.00 0.00; N 0.00 2.26 0.00; Zr -2.30 2.30 0.00; Zr -2.30 -2.30 0.00; Zr -2.30 0.00 2.30; Zr 0.00 -2.30 2.30; Zr 2.30 -2.29 0.00; Zr 0.00 2.30 -2.30; Zr 2.30 2.30 0.00; Zr -2.30 0.00 -2.30; Zr 2.30 0.00 -2.30; Zr 0.00 -2.30 -2.30; Zr 2.30 0.00 2.30; Zr 0.00 2.30 2.30"}}}, "compared": {"Zr-rich (where N vacancies cost nothing)": {"each route's highest saddle over the guest on its lowest site, eV": {"by Zr vacancies": {"r²SCAN": 6.69, "PBEsol": 7.62, "RPBE": 6.16, "optB86b-vdW": 7.35}}}, "N-rich (where Zr vacancies cost nothing)": {"each route's highest saddle over the guest on its lowest site, or in a pair with a vacancy where that lies lower, eV": {"by Zr vacancies": {"r²SCAN": 4.53, "PBEsol": 4.7, "RPBE": 4.24, "optB86b-vdW": 4.58}}, "such a pair's depth under the lowest site, with its vacancy paid for and with no clusters, eV": {"on Zr sites": {"r²SCAN": 0.06, "PBEsol": 0.05, "RPBE": 0.05, "optB86b-vdW": 0.05}}}}, "run_times": ["r²SCAN relaxation of the perfect supercell, in our DFT code (128 atoms): 57 s on 16 vCPUs (AMD EPYC).", "r²SCAN single points at the full cutoff, on the fine mesh with a search for lower electronic states, and on the coarse mesh, in our DFT code (128 atoms): 1,172 s on 16 vCPUs (Intel Xeon).", "single points in PBEsol, RPBE, optB86b-vdW, in our DFT code (128 atoms): 121 s on 8 vCPUs (AMD EPYC).", "relaxations of a reference crystal or molecule in each functional, in our DFT code, 8 runs (2 atoms): 6 to 22 s each on 8 vCPUs (AMD EPYC).", "a search for single sites' forms with the learned potential PET-OMat-S 1.0, which only proposes structures (128 atoms): 57 s on 4 vCPUs (Intel Xeon).", "r²SCAN relaxations of one site, in our DFT code (128 atoms): 63 s on 8 vCPUs (AMD EPYC).", "r²SCAN single points at the full cutoff, on the fine mesh with a search for lower electronic states, and on the coarse mesh, in our DFT code (128 atoms): 34 s on one H100.", "single points in PBEsol, RPBE, optB86b-vdW, in our DFT code (128 atoms): 17 s on one H100."]}